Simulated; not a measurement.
{"formula": "V2O5", "space_group": "C2/m", "property": "Seebeck coefficient against doping and temperature", "of": {"carriers": "holes"}, "method": {"name": "Boltzmann equation at a constant relaxation time, on HSE06's bands with spin–orbit coupling, as our own script fitted them to its levels and r²SCAN's", "program": "The DFT code and BoltzTraP2 26.3.1", "known_error": "In our only tests with gaps over 1 eV in r²SCAN, on three oxides and TiCoSb, whose gaps reach 2.2 eV, it fell short of all 14 measured coefficients, typically by a third."}, "notes": ["BoltzTraP2 interpolated the bands from 377 k-points that symmetry leaves distinct, and misses further points near the edges by about 1 meV.", "Each mass is that of one parabolic band with as many holes and the same conductivity or Seebeck coefficient.", "While one sign of carrier conducts, the coefficient depends on how the relaxation time changes with energy, and not on its length. The second set of values has scattering in proportion to the density of states, which in doped crystals missed measurements by more, nearly always falling short, and sometimes had the wrong sign.", "Doping only moves the Fermi level in the static crystal's bands, which is crude at 10²¹ per cm³. Phonon drag and polarons are left out, and whether the crystal can be so doped or so heated isn't calculated.", "The remaining notes are on the crystal's structure and ground state.", "In our tests on thirteen oxides of pentavalent V, the gap in r²SCAN was from 13% narrower than the measured one to 30% wider, and more often wider."], "caution": "Some of these results are doubtful; see the notes after them.", "values": {"net_doping_per_cm3": [1e+18, 1e+19, 1e+20, 1e+21], "seebeck_coefficient_microvolt_per_K": {"300 K": [745, 547, 351, 166], "600 K": [816, 618, 420, 223], "900 K": [851, 653, 454, 257]}, "seebeck_coefficient_with_scattering_by_density_of_states_microvolt_per_K": {"300 K": [692, 494, 298, 133], "600 K": [789, 591, 394, 204], "900 K": [830, 632, 434, 238]}, "seebeck_coefficient_by_axis_microvolt_per_K": {"best conducting": {"300 K": [744, 546, 350, 166], "600 K": [815, 616, 418, 221], "900 K": [846, 647, 449, 250]}, "second": {"300 K": [760, 561, 363, 164], "600 K": [812, 614, 415, 217], "900 K": [849, 651, 452, 255]}, "third": {"300 K": [735, 537, 340, 156], "600 K": [852, 654, 457, 270], "900 K": [939, 741, 544, 351]}}, "conductivity_over_relaxation_time_1e18_per_ohm_m_s": {"300 K": [0.0099, 0.099, 0.98, 9.2], "600 K": [0.0084, 0.084, 0.84, 8.1], "900 K": [0.0074, 0.074, 0.74, 7.2]}, "conductivity_over_relaxation_time_by_axis_1e18_per_ohm_m_s": {"best conducting": {"300 K": [0.026, 0.26, 2.6, 24], "600 K": [0.022, 0.22, 2.2, 21], "900 K": [0.019, 0.19, 1.9, 18]}, "second": {"300 K": [0.0026, 0.026, 0.26, 2.5], "600 K": [0.0022, 0.022, 0.22, 2.1], "900 K": [0.0019, 0.019, 0.19, 1.9]}, "third": {"300 K": [0.0012, 0.012, 0.12, 1.1], "600 K": [0.0011, 0.011, 0.11, 1.1], "900 K": [0.0013, 0.013, 0.13, 1.3]}}, "fermi_level_below_the_valence_band_top_eV": {"300 K": [-0.16, -0.1, -0.04, 0.03], "600 K": [-0.38, -0.26, -0.14, -0.01], "900 K": [-0.61, -0.43, -0.25, -0.06]}, "conductivity_mass_in_electron_masses": {"300 K": [2.9, 2.9, 2.9, 3.1], "600 K": [3.4, 3.4, 3.4, 3.5], "900 K": [3.8, 3.8, 3.8, 3.9]}, "seebeck_mass_in_electron_masses": {"300 K": [7.0, 7.0, 7.1, 7.1], "600 K": [6.1, 6.1, 6.1, 5.8], "900 K": [5.3, 5.3, 5.3, 5.2]}, "highest_power_factor_over_relaxation_time_1e10_W_per_m_K2_s": {"300 K": 25, "600 K": 40, "900 K": 48}, "doping_at_that_power_factor_per_cm3": {"300 K": 1e+21, "600 K": 1e+21, "900 K": 1e+21}, "seebeck_coefficient_at_that_power_factor_microvolt_per_K": {"300 K": 166, "600 K": 223, "900 K": 257}, "gap_of_these_bands_eV": 3.28}, "structure": {"cell": {"a": 11.46, "b": 3.545, "c": 4.395, "beta": 90.1}, "sites": [["V", "4i", 0.1483, 0, 0.1108], ["O", "2a", 0, 0, 0], ["O", "4i", 0.1456, 0, 0.4688], ["O", "4i", 0.3186, 0, -0.0035]], "relaxed_in": "r²SCAN", "starting_structure": "a calculated one from the Open Quantum Materials Database"}, "ground_state": {"method": "r²SCAN", "program": "dft", "energy_above_hull_meV_per_atom": 13, "magnetic_order": "none"}, "notes_on_the_results": {"notes": ["The bands are r²SCAN's, corrected by a fit to HSE06's own levels at 73 k-points. Near the edges the fit misses a point that is left out of it by about 4 meV, on average.", "The bands have a gap of 3.28 eV, against a gap of 2.04 eV in r²SCAN with spin–orbit coupling.", "Within 0.3 eV of their top, the valence bands have maxima at the zone-boundary point k = (1, 0, −0.5) (one valley) and at a point near k = (0.01, 0.44, −0.5) (2 valleys, 0.14 eV lower). Here k is in the reciprocal axes of the conventional cell. Valleys with a barrier of under 15 meV between them count as one.", "The values without an axis are for grains of all orientations side by side. In so low a symmetry the axes are the conductivity's principal ones, which are found anew at each doping and temperature. It can conduct under 5% as well along the third as it does at best, so the coefficient there is of little use.", "The highest power factor is sought among the dopings of 10¹⁷ to 10²¹ per cm³ that give the coefficient the carriers' own sign, and leave the Fermi level within 0.5 eV of the gap. At 300, 600 and 900 K it is still rising at one of those limits.", "The remaining notes are on the crystal's structure and ground state.", "The crystal lies 13 meV per atom above another structure of this formula, one from our own calculations in space group P4/n."]}, "run_times": {"this_property": ["r²SCAN+SOC single point with band energies, 5 runs (7 atoms, 120 k-points): from 6 s (bands at 20 k-points) to 15 s (bands at 136 k-points) on 16 vCPUs (AMD EPYC), summing to 50 s.", "Gaussian-process model of a hybrid's correction to the bands, 3 runs: 1 to 2 s each on 4 vCPUs (Intel Xeon), summing to 4 s.", "HSE06+SOC single point with band energies, 2 runs (7 atoms, 72 k-points, light settings): 32 s (bands at 28 k-points) and 39 s (bands at 20 k-points) on 16 vCPUs (AMD EPYC).", "BoltzTraP2, band interpolation and Boltzmann transport (7 atoms, 5 bands, 377 irreducible k-points): 5 s on 4 vCPUs (Intel Xeon).", "BoltzTraP2, band interpolation and search for valleys (7 atoms, 5 bands, 377 irreducible k-points): 2 s on 4 vCPUs (Intel Xeon).", "Together these used 33 vCPU-minutes."]}}